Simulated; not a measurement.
{"formula": "AgAl4", "space_group": "Immm", "property": "Bader charges", "method": {"name": "r²SCAN, with Bader's analysis of the density", "program": "our DFT code", "known_error": "In our tests on over 100 crystals, our DFT code's and VASP's mean charges of an element differed by 0.01 e in the median, and by about 0.3 e at most, in perchlorates, where our DFT code's match a calculation with all the electrons."}, "notes": ["Sites are numbered by element in the order of the structure's list, and are given only where an element's atoms differ by 0.05 e or more.", "A Bader charge is not an oxidation state: in a salt it's usually smaller, and in an alloy it also counts how the atoms share the space.", "Our own script averages the atoms' charges, and gives any maximum of the density on a bond between two like atoms of a non-metal or metalloid to those atoms.", "Electrons between the atoms, as in an electride, count as an atom's unless the density has a maximum there."], "caution": "The crystal's structure or ground state is in some doubt; see the notes after the results.", "structure": {"cell": {"a": 2.823, "b": 4.059, "c": 14.217}, "sites": [["Ag", "2a", 0, 0, 0], ["Al", "4i", 0, 0, 0.2019], ["Al", "4i", 0, 0, 0.3981]], "relaxed_in": "r²SCAN", "starting_structure": "a calculated one from the Alexandria database"}, "values": {"mean_charges_e": {"Ag": -0.87, "Al": 0.22}, "charges_of_unlike_sites_e": {"Al1": 0.13, "Al2": 0.3}, "mean_basin_volumes_Å3": {"Ag": 20.6, "Al": 15.2}}, "ground_state": {"method": "r²SCAN", "program": "our DFT code", "energy_above_hull_meV_per_atom": 48, "magnetic_order": "none"}, "notes_on_the_results": {"notes": ["The remaining notes are on the crystal's structure and ground state.", "Another structure of this formula, one from Alexandria in space group R-3m, lies 37 meV per atom below the crystal."]}, "run_times": {"this_property": ["Our DFT code, r²SCAN single point with Bader charges (5 atoms, 1,200 k-points): 7 s on 4 vCPUs (AMD EPYC)."]}}